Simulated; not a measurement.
{"formula": "Ba2CaPt", "space_group": "Pnna", "property": "orbital make-up of the electronic states", "method": {"name": "r²SCAN, with Löwdin's projections of the states", "program": "our DFT code", "known_error": "In our tests on 61 crystals, our DFT code and VASP agreed within 0.05 eV on a centre and 1 point on a share nine times in ten, but another choice of orbitals often changes a share by 10 to 60% of itself, and typically moves a centre by 0.1 eV, or by 0.3 for an early metal's d and 0.7 for a metal's p."}, "notes": ["Our DFT code projects the states on free atoms' orbitals, made orthogonal by Löwdin's method, and our own script averages over energy, so counts and shares are approximate.", "A shell's centre is the mean energy of the middle 80% of its filled states, over all its element's atoms, and its marks are the means around their 10% and 90% points. Its count includes its share of the bonds, so a formally empty shell has one too.", "Energies are from the Fermi level, and states are counted down to −12 eV, or −17 for Ba 5p. A shell may have gaps between its marks, so its centre is a mean and needn't be a level. Weight in a distant band can pull a mark far out, and the centre too.", "Densities of states are of both spins, and are converged to about 5%, except beside narrow peaks and in dips. Those at the Fermi level are averaged over about 0.1 eV, so beside a steep edge they take in its tail.", "The rest of the states lies in shells that aren't named, such as most elements' outer s, or in no orbital, as between the atoms. Most metals' empty p shells aren't projected on, so their neighbours' counts and shares take in part of that weight.", "The empty d shells of Ba and Ca are projected on for the shares, and not for the counts.", "The d shells of Ba and Ca are wide enough to take in part of the neighbours' states, so their weight at the Fermi level can be too high.", "These states are calculated without spin–orbit coupling, which would split Ba 5p and Pt 5d."], "structure": {"cell": {"a": 7.826, "b": 7.198, "c": 12.855}, "sites": [["Ba", "8e", 0.0792, 0.2321, 0.0817], ["Ca", "4d", 0.6156, 0.25, 0.25], ["Pt", "4c", 0.25, 0, 0.903]], "relaxed_in": "r²SCAN", "starting_structure": "a calculated one from the Alexandria database"}, "values": {"filled_shells": {"Ba 5p": {"electrons_per_atom": 6.0, "centre_eV": -14.38, "lower_mark_eV": -14.6, "upper_mark_eV": -14.2}, "Pt 5d": {"electrons_per_atom": 9.5, "centre_eV": -3.16, "lower_mark_eV": -3.4, "upper_mark_eV": -3.0}}, "states_at_the_fermi_level_per_eV_per_atom": 0.43, "mean_states_per_eV_per_atom_in_ranges_from_the_fermi_level": {"−1.5 to 0 eV": 0.61, "−0.3 to 0 eV": 0.47, "0 to 0.3 eV": 0.75, "0 to 1.5 eV": 1.28}, "shares_at_the_fermi_level_percent": {"Ba 5d": 55, "Ca 3d": 11, "Pt 5d": 1, "the rest": 32}, "states_at_the_fermi_level_per_eV_per_atom_of_its_element": {"Ba 5d": 0.47, "Ca 3d": 0.2, "Pt 5d": 0.025}}, "ground_state": {"method": "r²SCAN", "program": "our DFT code", "energy_above_hull_meV_per_atom": 21, "magnetic_order": "none"}, "notes_on_the_results": {"notes": ["Within 1.5 eV of the Fermi level the density of states, per eV and atom and averaged over about 0.1 eV, is highest (1.77) at +1.15 eV. Within 1.5 eV of the Fermi level it is lowest (0.38) at −0.05 eV."]}, "run_times": {"this_property": ["Our DFT code, r²SCAN single point with density of states, 2 runs (16 atoms, 75 k-points, 405-point k-mesh for the density of states): 48 to 55 s each on 16 vCPUs (AMD EPYC).", "Of these, the runs added for the analysis of the shells (methods run: r²SCAN) used 13 vCPU-minutes.", "Of these, the runs added for the analysis of the Fermi level (methods run: r²SCAN) used 15 vCPU-minutes.", "A calculation may also rest on runs that weren't added for it."]}}